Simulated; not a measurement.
{"formula": "Y4Rh2IrCu", "space_group": "P4/mmm", "property": "optical response and colour of a metal", "method": {"name": "r²SCAN", "program": "dft", "known_error": "In our tests on 21 metals, its reflectance near 633 nm missed the measured one by 4 percentage points in the median, but by 19 to 28 in copper, TiN and AuAl₂, and in an earlier test by 38 in VN."}, "notes": ["The spectrum is that of independent particles, without local fields or spin–orbit coupling. The free electrons' damping isn't calculated, but taken as 0.1 eV. The transitions between bands are smeared by 0.1 eV, and their lifetimes, which would smooth peaks and dips, are left out.", "A reflectance is a flat surface's at normal incidence, and the colour is that of its mirror reflection in daylight. They and ε are means over polarisations. The film is free-standing and has that mean ε, and the sunlight is AM1.5G. The sphere is far smaller than the wavelength, and a value for a range is a mean over photon energy.", "The lowest plasmon is taken as the first energy at which ε₁ rises through zero with an ε₂ under 2, or under 5 if that zero is sharp. The strongest peak of energy loss can lie far higher. Over 8 eV ε₁ often grazes zero, so the plasmon can be many eV wide, and another zero could have counted. Its energy hasn't been tested against measurement."], "values": {"unscreened_plasma_energy_of_free_electrons_eV": 4.75, "least_unscreened_plasma_energy_over_polarisations_eV": 4.19, "polarisation_of_plasmon_and_onset": "across c", "lowest_plasmon_eV": 10.53, "interband_onset_eV": null, "reflectance_percent": {"450 nm": 38, "550 nm": 40, "633 nm": 55, "650 nm": 57}, "permittivity_at_633_nm": {"ε1": -4.9, "ε2": 9.3}, "interband_ε2": {"0.5 eV": 88, "0.75 eV": 48, "1 eV": 26, "1.25 eV": 18, "1.5 eV": 14, "2 eV": 8.6, "3 eV": 9.7, "5 eV": 11}, "plasmonic_quality_−ε1/ε2_at_633_nm": 0.53, "colour_CIELAB": {"L*": 72, "a*": 9, "b*": 6, "C*": 11}, "sunlight_absorbed_by_an_opaque_piece_percent": 39, "daylight_through_a_10_nm_film_percent": 45, "width_of_hyperbolic_range_eV": 0.0, "absorption_of_a_small_sphere_in_water_um2_per_um3": {"400 to 700 nm": 24, "700 to 1350 nm": 6.3}, "mean_interband_ε2_from_800_to_2500_nm": 34}, "structure": {"cell": {"a": 4.87, "c": 6.798}, "sites": [["Y", "4i", 0, 0.5, 0.2535], ["Rh", "1a", 0, 0, 0], ["Rh", "1d", 0.5, 0.5, 0.5], ["Ir", "1b", 0, 0, 0.5], ["Cu", "1c", 0.5, 0.5, 0]], "relaxed_in": "r²SCAN", "starting_structure": "a calculated one from the Open Quantum Materials Database"}, "ground_state": {"method": "r²SCAN", "program": "dft", "energy_above_hull_meV_per_atom": 41, "magnetic_order": "none"}, "notes_on_the_results": {"notes": ["The free electrons' plasma energy is 4.75 eV (5.0 across c and 4.2 along c). The plasmon is given for light polarised across c, where the crystal conducts best. That polarisation's ε₁ first rises through zero at 2.31 eV, but with an ε₂ of 8.4 that is too damped to count as a plasmon. The lowest zero that is sharp, or has little loss, is the plasmon at 10.53 eV.", "Up to 8 eV, the mean ε₂ of the transitions between bands has a local peak of 12 at 4.7 eV. For light polarised across c, the ε₂ of the transitions between bands is already over 1 at 0.3 eV, the lowest energy that is looked at, so no onset is given. A clear window, in which it stays under 1 just above the plasmon, is looked for only where the plasmon lies under 5 eV.", "At 633 nm, depending on the polarisation, it reflects 56% across c and 52% along c, a contrast of 4 points.", "Between 0.5 and 5 eV, a small sphere of it in water absorbs with its most prominent peak at 2.14 eV, where its cross-section for each volume is 27 μm² per μm³ and ε is −2.3 + 8.3i for the polarisation that absorbs most. By 5 eV that cross-section has risen further, to 47. The sphere's plasmon needs ε₁ near −3.5 and a small ε₂.", "From 4.85 eV to 4.92 eV, ε₁ is negative for one polarisation and positive for another. But to count as hyperbolic it has to be larger in size than ε₂ in both, and no such range is 0.05 eV wide. Within that stretch it comes nearest at 4.90 eV, where ε is −0.15 + 11i across c and 0.16 + 11i along c."]}, "run_times": {"this_property": ["r²SCAN single point with independent-particle optics (8 atoms, 392 k-points, 196-point k-mesh for the optics, 141 bands, k·p interpolation between the k-points): 63 s on 4 vCPUs (AMD EPYC)."]}}